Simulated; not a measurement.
{"formula": "Y2Ni4GaSi3", "space_group": "P-4m2", "property": "optical response and colour of a metal", "method": {"name": "r²SCAN", "program": "dft", "known_error": "In our tests on 21 metals, its reflectance near 633 nm missed the measured one by 4 percentage points in the median, but by 19 to 28 in copper, TiN and AuAl₂, and in an earlier test by 38 in VN."}, "notes": ["The spectrum is that of independent particles, without local fields or spin–orbit coupling. The free electrons' damping isn't calculated, but taken as 0.1 eV. The transitions between bands are smeared by 0.1 eV, and their lifetimes, which would smooth peaks and dips, are left out.", "A reflectance is a flat surface's at normal incidence, and the colour is that of its mirror reflection in daylight. They and ε are means over polarisations. The film is free-standing and has that mean ε, and the sunlight is AM1.5G. The sphere is far smaller than the wavelength, and a value for a range is a mean over photon energy.", "The lowest plasmon is taken as the first energy at which ε₁ rises through zero with an ε₂ under 2, or under 5 if that zero is sharp. The strongest peak of energy loss can lie far higher. Over 8 eV ε₁ often grazes zero, so the plasmon can be many eV wide, and another zero could have counted. Its energy hasn't been tested against measurement."], "structure": {"cell": {"a": 3.954, "c": 9.569}, "sites": [["Y", "2g", 0, 0.5, 0.2481], ["Ni", "1a", 0, 0, 0], ["Ni", "1b", 0.5, 0.5, 0], ["Ni", "2g", 0, 0.5, 0.6346], ["Ga", "1c", 0.5, 0.5, 0.5], ["Si", "1d", 0, 0, 0.5], ["Si", "2g", 0, 0.5, 0.8733]], "relaxed_in": "r²SCAN", "starting_structure": "a calculated one from the Alexandria database"}, "values": {"unscreened_plasma_energy_of_free_electrons_eV": 4.68, "least_unscreened_plasma_energy_over_polarisations_eV": 3.52, "polarisation_of_plasmon_and_onset": "across c", "lowest_plasmon_eV": 16.98, "interband_onset_eV": null, "reflectance_percent": {"450 nm": 41, "550 nm": 48, "633 nm": 50, "650 nm": 51}, "permittivity_at_633_nm": {"ε1": -1.7, "ε2": 12}, "interband_ε2": {"0.5 eV": 72, "0.75 eV": 42, "1 eV": 26, "1.25 eV": 17, "1.5 eV": 11, "2 eV": 12, "3 eV": 8.9, "5 eV": 8.0}, "plasmonic_quality_−ε1/ε2_at_633_nm": 0.14, "colour_CIELAB": {"L*": 74, "a*": 1, "b*": 7, "C*": 7}, "sunlight_absorbed_by_an_opaque_piece_percent": 40, "daylight_through_a_10_nm_film_percent": 36, "width_of_hyperbolic_range_eV": 0.0, "absorption_of_a_small_sphere_in_water_um2_per_um3": {"400 to 700 nm": 23, "700 to 1350 nm": 7.3}, "mean_interband_ε2_from_800_to_2500_nm": 30}, "ground_state": {"method": "r²SCAN", "program": "dft", "energy_above_hull_meV_per_atom": 5, "magnetic_order": "none"}, "notes_on_the_results": {"notes": ["The free electrons' plasma energy is 4.68 eV (5.2 across c and 3.5 along c). The plasmon is given for light polarised across c, where the crystal conducts best. That polarisation's ε₁ first rises through zero at 2.88 eV, but with an ε₂ of 9.0 that is too damped to count as a plasmon. The lowest zero that is sharp, or has little loss, is the plasmon at 16.98 eV.", "For light polarised across c, the ε₂ of the transitions between bands is already over 1 at 0.3 eV, the lowest energy that is looked at, so no onset is given. A clear window, in which it stays under 1 just above the plasmon, is looked for only where the plasmon lies under 5 eV.", "At 633 nm, depending on the polarisation, it reflects 49% across c and 52% along c, a contrast of 3 points.", "The absorption of a small sphere of it in water has no strong, clear peak between 0.5 and 5 eV, but rises to 53 μm² per μm³ by 5 eV. The sphere's plasmon needs ε₁ near −3.5 and a small ε₂.", "From 4.83 eV to 5.71 eV, ε₁ is negative for one polarisation and positive for another, and that is the widest of several such stretches. But to count as hyperbolic it has to be larger in size than ε₂ in both, and no such range is 0.05 eV wide. Within that stretch it comes nearest at 5.48 eV, where ε is 1.0 + 8.5i across c and −0.27 + 7.5i along c."]}, "run_times": {"this_property": ["r²SCAN single point with independent-particle optics (10 atoms, 384 k-points, 192-point k-mesh for the optics, 139 bands, k·p interpolation between the k-points): 97 s on 4 vCPUs (AMD EPYC)."]}}